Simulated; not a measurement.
{"formula": "Ga3AlP4", "space_group": "I-42m", "property": "surface energy and band edges", "of": {"face": "(1 1 0)", "terminations": ["Ga2P2, with GaAlP2 at 1.93 Å beneath it as cut", "GaAlP2, with Ga2P2 at 1.93 Å beneath it as cut"]}, "method": {"name": "r²SCAN on a slab, with HSE06 for the band edges that are marked so", "program": "dft", "known_error": "In our tests on ten faces, ionisation energies were on average 0.4 eV off in HSE06 and 0.8 in r²SCAN, and up to 1.1 and 1.7 too low (MgO), and seven faces' affinities 0.3 and 0.4 eV off on average, and up to 0.9 and 1.2; the surface energy is untested."}, "notes": ["The band edges are the crystal's own, and leave out the face's states in the gap, which either side may hold.", "The cut breaks 7.1 Ga–P (2.36 Å) and 2.4 Al–P (2.37 Å) bonds per nm², for the two new faces together.", "The slab's two sides differ, so its energy and stress are their means, and any pair of numbers is in the order of the terminations.", "The slab is bare and stoichiometric. A learned potential (PET-OMat) chose its cut and starting positions, from which r²SCAN relaxed it, with its middle held. A reconstruction may have been missed.", "The remaining notes are on the crystal's structure and ground state.", "The gap in r²SCAN is typically 20 to 30% too narrow, by our tests."], "values": {"mean_surface_energy_J_per_m2": 0.95, "ionisation_energy_eV": [5.67, 5.6], "electron_affinity_eV": [3.78, 3.71], "ionisation_energy_hse06_eV": [5.9, 5.84], "electron_affinity_hse06_eV": [3.62, 3.56], "empty_surface_states_below_conduction_bottom_eV": 0.48, "mean_tensile_surface_stress_averaged_over_directions_N_per_m": 0.6, "outer_atoms_move_out_from_slab_middle_A": [{"P": 0.19, "Ga": -0.43}, {"Ga": -0.41, "Al": -0.41, "P": 0.19}]}, "structure": {"cell": {"a": 5.459, "c": 10.918}, "sites": [["Ga", "2a", 0, 0, 0], ["Ga", "4d", 0, 0.5, 0.25], ["Al", "2b", 0, 0, 0.5], ["P", "8i", 0.2503, 0.2503, 0.375]], "relaxed_in": "r²SCAN", "starting_structure": "a calculated one from the Alexandria database", "slab": {"atoms": 40, "thickness_A": 19.3, "surface_cell": {"a": 6.69, "b": 6.69, "gamma": 109.5}}}, "ground_state": {"method": "r²SCAN", "program": "dft", "energy_above_hull_meV_per_atom": 3, "magnetic_order": "none"}, "run_times": {"this_property": ["The learned potential PET-OMat, first guess at the structure, which DFT may not use (8 atoms): 8 s on 4 vCPUs (AMD EPYC).", "The learned potential PET-OMat, screening and relaxations of candidate slabs, 3 runs (at most 128 atoms): from 36 s (1 face) to 3.3 min (13 faces) on 16 vCPUs, summing to 4.5 min.", "r²SCAN single point, 3 runs (cell with vacuum): from 13 s (40 atoms, 9 k-points) to 50 s (72 atoms, 8 k-points) on 16 vCPUs (AMD EPYC), summing to 78 s.", "r²SCAN single point, 10 runs: from 10 s (8 atoms, 63 k-points) to 1.7 min (48 atoms, 8 k-points, cell with vacuum) on 4 vCPUs, summing to 4.1 min.", "r²SCAN relaxation in a fixed cell, 6 runs (cell with vacuum): from 7 s (24 atoms, 9 k-points, 4 steps) to 43 s (72 atoms, 6 k-points, 6 steps) on 16 vCPUs (AMD EPYC), summing to 1.8 min.", "r²SCAN single point with band energies, 3 runs (cell with vacuum): from 28 s (32 atoms, 16 k-points, bands at 28 k-points) to 1.7 min (72 atoms, 8 k-points, bands at 18 k-points) on 16 vCPUs (AMD EPYC), summing to 2.6 min.", "r²SCAN single point with band energies (8 atoms, 75 k-points, bands at 1 k-point): 3 s on 4 vCPUs (AMD EPYC).", "HSE06 single point with band energies (8 atoms, 75 k-points, bands at 3 k-points): 17 s on 16 vCPUs (AMD EPYC).", "HSE06 single point, 3 runs (cell with vacuum): from 82 s (24 atoms, 4 k-points) to 4.3 min (48 atoms, 3 k-points) on 16 vCPUs (AMD EPYC), summing to 8.4 min.", "Together these used 5.3 vCPU-hours.", "These runs were for 3 cuts of its faces together."]}}